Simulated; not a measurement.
{"formula": "C4H16Ga2MnN4S4", "space_group": "C2/c", "property": "magnetic ground state among collinear orders", "method": {"name": "r²SCAN+rVV10", "program": "dft", "known_error": "On insulators without a U in our tests, it told rightly whether a magnet has a net moment or is an antiferromagnet in 124 of 135, missed measured ordered moments by 0.4 μB on average, and gave an order to 9 of 22 that really have none. Its competing phases and elements may have used one too. Put on one zero, their energies agreed within 0.13 meV per atom in nine of ten, but about one magnetic run in fifty ended in another state."}, "notes": ["The moments are spins alone, and a site's is that within a sphere whose radius is about 0.4 of its atom's shortest bond.", "Without a U, the gap in r²SCAN+rVV10 of a compound with moments on an open d shell can be several times too narrow."], "caution": "Some of these results are doubtful; see the notes after them.", "values": {"magnetic_order": "antiferromagnetic", "kind_of_order_is_decided_in_this_method": true, "net_moment_μB_per_formula_unit": 0.0, "site_moments_μB": {"Mn": [4.23, -4.23]}, "list_of_orders": [{"order": "the ground state's order (spins opposed in none of the Mn–Mn pairs at 7.18 Å and all at 8.04 Å)", "energy_meV_per_magnetic_atom": -1.0}, {"order": "spins opposed in half of the Mn–Mn pairs at 7.18 Å and all at 8.04 Å", "energy_meV_per_magnetic_atom": -0.9}, {"order": "spins opposed in all of the Mn–Mn pairs at 7.18 Å and all at 8.04 Å", "energy_meV_per_magnetic_atom": -0.8}, {"order": "spins opposed in all of the Mn–Mn pairs at 7.18 Å and none at 8.04 Å", "energy_meV_per_magnetic_atom": -0.2}, {"order": "parallel spins", "energy_meV_per_magnetic_atom": 0}]}, "structure": {"cell": {"a": 14.057, "b": 7.795, "c": 12.067, "beta": 100.11}, "sites": [["N", "8f", 0.1406, 0.0401, 0.9545], ["N", "8f", 0.2408, 0.1438, 0.1708], ["H", "8f", 0.0595, 0.0741, 0.0823], ["H", "8f", 0.0755, 0.145, 0.5491], ["H", "8f", 0.0825, 0.079, 0.8972], ["H", "8f", 0.1702, 0.06, 0.4184], ["H", "8f", 0.1728, 0.0762, 0.7292], ["H", "8f", 0.1937, 0.3607, 0.7772], ["H", "8f", 0.1965, 0.2194, 0.2084], ["H", "8f", 0.2512, 0.1159, 0.6313], ["Mn", "4c", 0.25, 0.25, 0], ["Ga", "8f", 0.0007, 0.4873, 0.3738], ["C", "8f", 0.1105, 0.0193, 0.5592], ["C", "8f", 0.1969, 0.0279, 0.6537], ["S", "4e", 0, 0.266, 0.25], ["S", "4e", 0, 0.7083, 0.25], ["S", "8f", 0.1241, 0.4972, 0.0259]], "relaxed_in": "r²SCAN+rVV10", "starting_structure": "a measured one from the Crystallography Open Database"}, "ground_state": {"method": "r²SCAN+rVV10", "program": "dft", "energy_above_hull_meV_per_atom": 69}, "notes_on_the_results": {"notes": ["By their coarse meshes of k-points, the list's energies can be several meV off.", "Spins are parallel out to 7.80 Å, and opposed in all of the Mn–Mn pairs at 8.04 Å and in all at 8.42 Å. The spins form alternating (100) layers, 6.9 Å apart. With its spins parallel, the net moment is 5.00 μB per formula unit, which counts the spin outside the spheres too. The spins lie 7.2 Å or more apart and hardly couple, so they would be paramagnetic at all but the lowest temperatures.", "This is the lowest state found from six collinear starts. The list's distances and energies, per Mn, are from rougher runs with fewer k-points, on the structure relaxed from parallel spins. With the full k-points, and relaxed only where that promised a gain, this state lies 0.9 meV per Mn below parallel spins. Relaxing this order promised next to no gain, so its structure is the one to which the parallel start relaxed. The list leaves out further states, from −0.1 up."]}}